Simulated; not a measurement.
{"formula": "La6Co2Al", "space_group": "Immm", "property": "plasma frequency and Fermi velocity", "method": {"name": "r²SCAN", "program": "The DFT code and BoltzTraP2 26.3.1", "known_error": "In our tests on 28 metals, its plasma frequencies missed the measured ones by 13% in the median and were mostly too high, most of all in the magnets Fe and FeSn, at 1.7 and 2.6 times the measured."}, "notes": ["BoltzTraP2 interpolated the bands from 1245 irreducible k-points. The sums over the Fermi surface are at 300 K, without spin–orbit coupling. The plasma frequency is Drude's, unscreened. All electrons are taken to have one mean free path λ, which isn't calculated. Correlations that make electrons heavier are left out.", "The remaining notes are on the crystal's structure and ground state.", "r²SCAN puts the magnetic metals Cr, Fe and Co too low in energy beside many of their compounds, so one that has been made can seem unstable, most of all where that element is among its competing phases."], "values": {"plasma_frequency_eV": 1.93, "rms_fermi_velocity_1e5_m_per_s": 2.1, "resistivity_times_mean_free_path_1e-16_ohm_m2": 31.1, "lowest_plasma_frequency_eV": 1.76, "highest_plasma_frequency_eV": 2.08, "resistivity_times_mean_free_path_along_best_axis_1e-16_ohm_m2": 27.0, "resistivity_times_mean_free_path_along_worst_axis_1e-16_ohm_m2": 34.2}, "structure": {"cell": {"a": 9.344, "b": 10.309, "c": 10.584}, "sites": [["La", "8l", 0, 0.3026, 0.225], ["La", "8m", 0.186, 0, 0.168], ["La", "8n", 0.2994, 0.3294, 0], ["Co", "4g", 0, 0.2393, 0], ["Co", "4i", 0, 0, 0.3462], ["Al", "2b", 0, 0.5, 0.5], ["Al", "2d", 0.5, 0, 0.5]], "relaxed_in": "r²SCAN", "starting_structure": "a calculated one from the Alexandria database"}, "ground_state": {"method": "r²SCAN", "program": "dft", "energy_above_hull_meV_per_atom": 28, "magnetic_order": "none"}, "notes_on_the_results": {"notes": ["The plasma frequency is 2.08 eV along a, 1.92 along b and 1.76 along c, with a root mean square of 1.93. On their own k-mesh, these sums have 0.91 states per eV and atom at the Fermi level.", "The resistivity times λ is 27.0 × 10⁻¹⁶ Ω m² along a, 33.2 along b and 34.2 along c, with a harmonic mean of 31.1."]}, "run_times": {"this_property": ["r²SCAN single point with band energies, 10 runs (18 atoms, 96 k-points): from 22 s (bands at 38 k-points) to 1.7 min (bands at 320 k-points) on 16 vCPUs, summing to 12 min.", "BoltzTraP2, band interpolation and Boltzmann transport, 5 runs (18 atoms): from 3 s (10 bands, 38 irreducible k-points) to 15 s (11 bands, 1,245 irreducible k-points) on 4 vCPUs (AMD EPYC), summing to 30 s.", "Together these used 3.2 vCPU-hours."]}}